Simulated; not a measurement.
{"formula": "Co3S4", "space_group": "Fd-3m", "property": "relaxed structure and ground state", "method": {"name": "OFR2", "program": "VASP 6.6.1", "in_general": "The crystal is relaxed with density functional theory in VASP, a plane-wave PAW code, using OFR2, a meta-GGA functional that takes the density's Laplacian in place of the orbitals' kinetic energy, with spin. DFT starts from a learned potential's guess (PET-MAD or PET-OMat) where that lies near the starting structure, and from the starting structure too where the guess goes far. A few collinear magnetic orders are tried wherever a moment survives, and the relaxation keeps the starting symmetry unless such an order lowers it. All this is at 0 K, for perfectly ordered crystals, without zero-point energy, spin–orbit coupling, a Hubbard U or long-range dispersion forces. VASP gives the energies, forces and stresses, and our own optimiser moves the atoms and the cell, with the stress corrected for the finite cutoff. In our tests 14 of 17 magnets with up to four atoms gave a result, for 4 to 38 core-hours each, and most larger ones hadn't after three hours on 16 CPUs. Its stress missed its energy's slope by enough to move the volumes of elemental H, Mn and Fe by 4 to 5%, and its forces on Zr were noisy by up to 0.08 eV/Å. Two elements that it doesn't take here converged in it to energies that seem too low by over 0.1 eV per atom, and a compound could do the same.", "caveats": ["In our tests this functional took one or more elements, which it isn't run on, to energies that seem too low by over 0.1 eV per atom. A compound could do the same."]}, "values": {"volume_Å3_per_atom": 14.47, "density_g_per_cm3": 5.0, "formation_energy_eV_per_atom": -0.547, "band_gap_eV": 0.13, "least_direct_gap_eV": 0.18, "magnetic_order": "antiferromagnetic", "net_spin_moment_μB_per_formula_unit": 0.0, "largest_atomic_spin_moment_μB": 1.45}, "structure": {"origin_choice": 2, "cell": {"a": 9.323}, "sites": [["Co", "8a", 0.125, 0.125, 0.125], ["Co", "16d", 0.5, 0.5, 0.5], ["S", "32e", 0.26, 0.26, 0.26]], "relaxed_in": "OFR2", "starting_structure": "a measured one from the Crystallography Open Database", "before_relaxation": {"space_group": "Fd-3m", "origin_choice": 2, "cell": {"a": 9.401}, "sites": [["Co", "8a", 0.125, 0.125, 0.125], ["Co", "16d", 0.5, 0.5, 0.5], ["S", "32e", 0.26, 0.26, 0.26]]}}, "measured": ["Measured at an unlisted temperature: a = 9.401 Å (Lundqvist and Westgren, Zeitschrift für anorganische und allgemeine Chemie, 1938; COD 1011005). Cells that old were often given in kX units, and so may be 0.2% too short. The relaxed volume is 2.5% smaller. In the measured cell, the relaxed fractional coordinates put every atom within 0.01 Å of its measured place."], "notes_on_the_results": {"notes": ["Relaxed Co₃S₄: space group Fd-3m, 14 atoms in the primitive cell, 14.47 Å³ per atom, 5.00 g/cm³", "Neighbours: Co1 has 4 S at 2.18 Å [CoS₄ tetrahedron]. Co2 has 6 S at 2.24 Å [CoS₆ octahedron, angles 85 to 95°]. S has 4 Co (1 at 2.18 and 3 at 2.24 Å). The shortest Co–Co distance is 3.30 Å.", "Formation energy: −0.547 eV per atom, from ferromagnetic hcp Co (space group P6_3/mmc) and orthorhombic S₈ (space group Fddd).", "Magnetism: antiferromagnetic, with no net moment. Spins are opposed in all of the Co1–Co1 pairs at 4.04 Å. The spins form alternating (100) layers, 2.3 Å apart. The moments within atomic spheres, whose radii are about 0.4 of each atom's shortest bond and so grow with it, are Co1 ±1.45 μB.", "This is the lowest state found from 17 collinear starts. On the structure relaxed from parallel spins, rougher runs with fewer k-points give the states these energies in meV per magnetic atom, by the share of Co1–Co1 pairs that are opposed: this order (all at 4.00 Å), −34; parallel (0.6 μB on Co), 0; no moments, +16.6. With each relaxed and with the full k-points, this state lies 87 meV per magnetic atom below the state without moments. The atoms that count as magnetic here are 1/3 of the Co.", "This order ends lower than in the list, after a relaxation that strains the crystal by up to 1.0% and shifts atoms by up to 0.04 Å.", "Band gap (OFR2): 0.13 eV, indirect, from L to a point near k = (1, 0.2, 0.2). The least direct gap is 0.18 eV, at W. Here k is in the reciprocal axes of the conventional cell."]}, "run_times": {"this_calculation": ["VASP, OFR2 single point, 20 runs (14 atoms, light settings): from 2.5 min (5×5×5 k-mesh) to 8.8 min (4×4×4 k-mesh, spin-polarised) on 4 vCPUs, summing to 1.8 h.", "VASP, OFR2 single point, 20 runs (spin-polarised): from 3.0 min (14 atoms, 4×4×4 k-mesh, light settings) to 21 min (28 atoms, 64 k-points, light settings) on 16 vCPUs, summing to 2.6 h.", "The learned potential PET-OMat, finite-difference Hessian to precondition DFT's relaxation, 10 runs (14 atoms): 9 to 12 s each on 4 vCPUs (AMD EPYC), summing to 1.8 min.", "VASP, OFR2 relaxation, 10 runs (14 atoms): from 6.8 min (6×6×6 k-mesh, 3 steps) to 37 min (5×5×5 k-mesh, spin-polarised, 7 steps) on 16 vCPUs, summing to 2.7 h.", "VASP, OFR2 single point with band energies (14 atoms, 5×5×5 k-mesh, bands at 45 k-points, spin-polarised): 5.5 min on 16 vCPUs (AMD EPYC).", "Together these used 93 vCPU-hours."]}}